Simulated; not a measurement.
{"formula": "MnSn2", "space_group": "I4/mcm", "property": "core-level shift in X-ray photoemission", "of": {"line": "Mn 2p", "reference": "ferromagnetic MnP, in space group 62"}, "method": {"name": "r²SCAN without spin–orbit coupling, with a core electron lifted to the Fermi level on one atom in a supercell of 48 atoms, and the valence electrons relaxed (ΔSCF). Our own script subtracts the reference crystal's result", "program": "VASP 6.6.1", "known_error": "Our only tests on magnets were ten lines of Fe, Co, Ni, NiO, Co₃Sn₂S₂, CuBi₂O₄ and VN (to which r²SCAN gives moments), of which divalent Cu's lay 1.5 eV below the measured one, and the others from 0.7 below to 0.4 above, while in ionic oxides without moments most lines were about 1 eV too high."}, "notes": ["A positive shift is a higher binding energy than the reference's. The initial-state part is from the level's depth in the ground state, and the screening part is positive where the hole is screened less well than in the reference. Satellites, vibrations and surfaces are left out.", "The level's depth is from the crystal's own cell, and the screening part from two runs of the supercell with the same settings, with the hole and without. There the hole's atom is a species of its own, and the others may have softer PAW files.", "The reference was calculated at its measured structure.", "The remaining notes are on the crystal's structure and ground state.", "r²SCAN puts grey tin, the reference for Sn, about 0.1 eV per atom too far below white tin, the metal (against the real difference in Mehl et al., arXiv:2010.07168). So a metal's formation energy can be about 0.1 eV too high for each Sn atom, as our fit to measured intermetallics also finds, with a wide scatter. That changes its energy above the hull only where elemental Sn is a competing phase.", "r²SCAN can give a metal moments that are too large, or that the real one lacks, and can choose the wrong order.", "r²SCAN's large moments on Mn made several metals' volumes over 5% too large in our tests."], "caution": "Some of these results are doubtful; see the notes after them.", "values": {"binding_energy_from_the_fermi_level_eV": 638.47, "binding_energy_shift_eV": -0.23, "initial_state_part_eV": -0.5, "screening_part_eV": 0.27, "counted_from": "the Fermi level", "reference_counted_from": "the Fermi level"}, "structure": {"cell": {"a": 6.733, "c": 5.577}, "sites": [["Mn", "4a", 0, 0, 0.25], ["Sn", "8h", 0.1656, 0.6656, 0]], "relaxed_in": "r²SCAN", "starting_structure": "a measured one from the Crystallography Open Database"}, "ground_state": {"method": "r²SCAN", "program": "our DFT code", "energy_above_hull_meV_per_atom": 49, "magnetic_order": "antiferromagnetic"}, "notes_on_the_results": {"notes": ["The spins were started in the crystal's antiferromagnetic order. The calculated moment on Mn, if it is real, would split the line into a multiplet. That is left out, since the level is averaged over both spins, so a spectrum's tallest peak may lie elsewhere. The hole changes its atom's valence moment from 3.6 to 2.6 μB. A real line then has satellites, and this is the energy of its best screened part.", "In the reference, the hole changes its atom's moment from 1.9 to 0.3 μB, which is part of the screening there.", "The remaining notes are on the crystal's structure and ground state.", "Its volume ends 6% larger than in the measured structure from which it began, which is beyond the usual error.", "In its magnetic order, a distortion shifts atoms by up to 0.03 Å, which is averaged out in the structure that is given."]}, "run_times": {"this_property": ["VASP, r²SCAN ground state with its core levels, 2 runs (spin-polarised): 4.5 min (8 atoms, 896 k-points) and 35 min (24 atoms, 192 k-points) on 16 vCPUs (Intel Xeon).", "VASP, r²SCAN ΔSCF core-level binding energy from a ground state and a core-hole run, 2 runs (spin-polarised): 23 min (48 atoms, 36 k-points) and 39 min (32 atoms, 4×4×4 k-mesh) on 16 vCPUs (Intel Xeon).", "Together these used 27 vCPU-hours.", "Its runs, timed or not, include those on its reference."]}}